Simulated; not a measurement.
{"formula": "MgF2", "space_group": "P4_2/mnm", "property": "a dopant's or impurity's charge states, levels and formation energy", "of": {"defect": "Sr on Mg's site"}, "series": ["Guests on Mg's site in MgF2 (P4_2/mnm)", "Sr on Mg's site in different crystals"], "results": {"r²SCAN": {"method": {"name": "r²SCAN supercell at one k-point, searched from several starting structures in PBEsol, corrected for its size, and set against HSE06's band edges, with the energies of the states that are stable or nearly so from a larger supercell of 192 atoms", "program": "VASP 6.6.1 for the supercells and the alignment of the band edges, and our DFT code for the host's permittivities, gap in HSE06 and competing phases, with our own scripts for the search, the relaxations and the size correction", "known_error": "As it's run here, against 16 measured levels of s and p elements on a site (12 in Si or Ge), this method was 0.09 eV off on average, or 7% of the gap (34% at worst), where guessing mid-gap is 31% off. That passed our mark. It gave no value for 2 more. The tests of the method as it's run here weren't blind: the calculation, and our rules for which values count, were refined after results on those cases had been seen, though nothing was fitted to them. Formation energies were checked only for 8 interstitial 3d metals in Si, and were 0.43 eV (16%) from measured ones on average, and mostly too low.", "formation_energies": "They are VASP's, all shifted by under 0.01 eV, which is our DFT code's difference from it on single points at a charge of 0, each with its own elements. That is because VASP's PAW files here are lighter."}, "values": {"host_band_gap_in_HSE06_eV": 9.47, "stable_charges": [0], "transition_levels": [], "formation_energy_with_fermi_level_at_valence_band_top_eV": {"0": 1.62}, "formation_energy_with_fermi_level_in_mid_gap_eV": 1.62, "growth_for_these_energies": {"favours_the_defect": "most", "chemical_potentials_from_elements_at_0_K_eV": {"Sr": -1.17, "Mg": 0.0}, "in_equilibrium_with": ["solid SrF₂ from the Materials Project"]}}, "bader_charges": {"method": "Bader's partition of r²SCAN's density in our DFT code, on VASP's structures and spins, in units of e. They are usually much smaller than formal charges.", "by_the_cell's_charge": {"0": {"guest": 1.7, "atom_that_it_replaces": 1.8, "nearest_neighbours": [{"element": "F", "count": 6, "mean_charge": -0.88, "in_the_perfect_crystal": -0.9}]}}}, "second_code": {"method": "Our DFT code repeated the stable states in r²SCAN as single points on VASP's structures and spins, with its own PAW files and its own energies of the elements. It then searched each for a lower electronic state, with the spin free and the atoms held. The structures, the band edges, any change in a larger supercell and any hydrogen-like estimate are taken from the first calculation, so those aren't checked. For a localised carrier only the closed shell at its structure was repeated, since its energy is taken from that.", "formation_energy_from_the_elements_in_mid_gap": {"VASP_eV": 0.45, "dft_eV": 0.45, "difference_as_percent": 0.4}, "search_by_charge": {"0": "It found no state more than 0.05 eV lower."}}}, "HSE06": {"method": {"name": "HSE06 supercell at one k-point, with the atoms relaxed from where r²SCAN left them after a search in PBEsol, and also from where the other hybrid did, and corrected for its size, with r²SCAN's changes of energy in a larger supercell of 192 atoms", "program": "Our DFT code, after the semilocal runs in VASP 6.6.1, with our own scripts for the search, the relaxations and the size correction", "known_error": "As it's run here, against 18 measured levels of s and p elements on a site (13 in Si or Ge), this method was 0.08 eV off on average, or 9% of the gap (36% at worst), and mostly too high, where guessing mid-gap is 32% off. That passed our mark. The tests of the method as it's run here weren't blind: the calculation, and our rules for which values count, were refined after results on those cases had been seen, though nothing was fitted to them."}, "values": {"stable_charges": null, "transition_levels": null}}, "DD-RSH-CAM": {"method": {"name": "DD-RSH-CAM supercell at one k-point, with the atoms relaxed from where r²SCAN left them after a search in PBEsol, and corrected for its size, with r²SCAN's changes of energy in a larger supercell of 192 atoms", "program": "Our DFT code, after the semilocal runs in VASP 6.6.1, with our own scripts for the search, the relaxations and the size correction", "known_error": "As it's run here, against 16 measured levels of s and p elements on a site (13 in Si or Ge), this method was 0.10 eV off on average, or 10% of the gap (42% at worst), and mostly too high, where guessing mid-gap is 31% off. That passed our mark. It gave no value for 2 more. The tests of the method as it's run here weren't blind: the calculation, and our rules for which values count, were refined after results on those cases had been seen, though nothing was fitted to them."}, "values": {"host_band_gap_eV": 14.21, "stable_charges": null, "transition_levels": [{"charges": "+1/0", "above_valence_band_eV": null, "below_conduction_band_eV": null}]}}}, "agreement": "This defect has settled charges or levels only in r²SCAN, so no other functional confirms them.", "formation_energy_from_the_elements_in_mid_gap": {"about": "The guest comes from its element at 0 K, and any atom that it replaces returns to its own, so no compound limits their chemical potentials. The Fermi level is in the middle of HSE06's gap, and each method has its own lowest charge there. The elements have r²SCAN's structures and magnetic orders in each method, but for weak moments and moves worth under 0.05 eV, and any change that r²SCAN found in a larger supercell is added in each. Unless it's noted otherwise, the r²SCAN and rev-vdW-DF2 values are VASP's, shifted by our DFT code's difference from it on single points in r²SCAN. The HSE06 value comes from the same code and supercells as its levels, with no dispersion forces. The rev-vdW-DF2 value comes from single points in VASP on r²SCAN's structures and spins, at each charge within 0.5 eV of the lowest in r²SCAN. HSE06's and rev-vdW-DF2's formation energies haven't been checked against measurements.", "r²SCAN": {"program": "VASP, shifted towards our DFT code", "charge": 0, "energy_eV": 0.45}, "HSE06": {"no_value": "It isn't settled in this method."}, "rev-vdW-DF2": {"program": "VASP, shifted towards our DFT code", "charge": 0, "energy_eV": 0.66}, "agreement": {"on_the_sign": "they agree", "spread_eV": 0.21, "spread_as_percent_of_the_mean_size": 38}}, "explaining_quantities": {"about": "These are for the first supercell, and the charges that came out stable, except those whose energy is only an estimate. Each functional relaxes from the last one's structure, and stops once it's predicted to gain under 8 meV more (16 in r²SCAN, after its first step), so distances may be a few hundredths of an Å off its own minimum, or still the last one's. One k-point can split bonds that should be equal, by as much as 6% for a soft centre in a narrow gap, and so a splitting of that size doesn't show a real distortion. A guest's move off its site may be false too. Orbitals are Kohn–Sham ones at the supercell's one k-point, which misses the band edges, and count from that functional's own valence-band top with no correction for the cell's charge, so they aren't transition levels. The nearest atoms needn't all be bonded.", "host_band_edges_on_r²SCAN's_structure_with_the_mean_potentials_aligned": {"r²SCAN": {"valence_band_top_eV": 0.0, "conduction_band_bottom_eV": 8.05}, "HSE06": {"valence_band_top_eV": -1.13, "conduction_band_bottom_eV": 8.34}}, "host_static_permittivity_in_r²SCAN_principal_values": [4.6, 5.4, 5.4], "r²SCAN": {"moments_and_shares": "within VASP's atomic spheres", "nearest_atoms_of_the_replaced_atom_Å": {"F": [1.98, 1.98, 1.99, 1.99, 1.99, 1.99]}, "by_charge": {"+1": {"is_settled": false, "nearest_atoms_Å": {"F": [2.22, 2.27, 2.28, 2.28, 2.39, 2.66]}, "guest_off_its_site_Å": 0.46, "largest_move_of_a_host_atom_Å": 0.57, "percent_of_the_trapped_carrier_on_the_guest": 0}, "0": {"nearest_atoms_Å": {"F": [2.27, 2.28, 2.33, 2.33, 2.34, 2.34]}, "guest_off_its_site_Å": 0.02, "largest_move_of_a_host_atom_Å": 0.37, "the_cell's_moment_μB": 0, "highest_filled_orbital": {"eV": -0.04, "percent_on_the_guest": 0}, "lowest_empty_orbital": {"eV": 8.7, "percent_on_the_guest": 5}}}}, "HSE06": {"moments_and_shares": "Hirshfeld's and Voronoi's, in our DFT code", "nearest_atoms_of_the_replaced_atom_Å": {"F": [1.98, 1.98, 1.99, 1.99, 1.99, 1.99]}, "by_charge": {"0": {"is_settled": false, "nearest_atoms_Å": {"F": [2.25, 2.26, 2.31, 2.31, 2.32, 2.32]}, "guest_off_its_site_Å": 0.02, "largest_move_of_a_host_atom_Å": 0.35, "the_cell's_moment_μB": 0, "highest_filled_orbital": {"eV": -0.05, "percent_on_the_guest": 0}, "lowest_empty_orbital": {"eV": 10.14, "percent_on_the_guest": 1}}}}, "DD-RSH-CAM": {"moments_and_shares": "Hirshfeld's and Voronoi's, in our DFT code", "nearest_atoms_of_the_replaced_atom_Å": {"F": [1.99, 1.99, 1.99, 1.99, 1.99, 1.99]}, "by_charge": {"+1": {"is_settled": false, "nearest_atoms_Å": {"F": [2.2, 2.28, 2.28, 2.29, 2.37, 2.63]}, "guest_off_its_site_Å": 0.44, "largest_move_of_a_host_atom_Å": 0.56, "the_cell's_moment_μB": 1, "moment_on_the_guest_μB": 0.0, "highest_filled_orbital": {"eV": -0.03, "percent_on_the_guest": 0}, "lowest_empty_orbital": {"eV": 7.19, "percent_on_the_guest": 0}}, "0": {"is_settled": false, "nearest_atoms_Å": {"F": [2.27, 2.28, 2.31, 2.31, 2.32, 2.32]}, "guest_off_its_site_Å": 0.01, "largest_move_of_a_host_atom_Å": 0.35, "the_cell's_moment_μB": 0, "highest_filled_orbital": {"eV": -0.05, "percent_on_the_guest": 0}, "lowest_empty_orbital": {"eV": 14.89, "percent_on_the_guest": 2}}}}}, "structure": {"host": {"relaxed_in": "r²SCAN", "relaxed_by": "our DFT code", "cell": {"a": 4.619, "c": 3.045}, "sites": [["Mg", "2a", 0, 0, 0], ["F", "4f", 0.303, 0.303, 0]], "starting_structure": "a measured one from the Crystallography Open Database"}, "defect_in_r²SCAN": {"supercell_vectors_Å": [[9.239, 0.0, -3.045], [0.0, 4.619, -9.134], [4.619, 9.239, 0.0]], "the_16_nearest_atoms_from_the_guest_by_charge_Å": {"+1, not settled": [["F", -0.77, 0.72, 1.95], ["F", 1.98, 1.1, -0.13], ["F", -1.21, -1.92, -0.14], ["F", -0.75, 0.66, -2.05], ["F", 1.22, -1.27, 1.61], ["F", 1.32, -1.24, -1.95], ["F", -1.0, 2.66, -0.09], ["F", -2.76, 0.96, -0.09], ["Mg", 0.32, -0.38, 3.12], ["Mg", -2.1, 2.05, 1.52], ["Mg", -2.1, 2.01, -1.7], ["Mg", 0.17, -0.26, -3.42], ["F", -1.14, -1.74, 2.92], ["F", 1.73, 1.04, 2.96], ["F", 1.75, 0.92, -3.07], ["Mg", 2.72, 1.99, 1.45]], "0": [["F", -1.61, -1.61, 0.0], ["F", 1.65, 1.57, 0.0], ["F", -1.0, 0.98, 1.87], ["F", -0.99, 0.98, -1.87], ["F", 1.02, -1.0, 1.85], ["F", 1.03, -1.0, -1.85], ["Mg", 0.01, -0.02, 3.19], ["Mg", 0.02, -0.01, -3.19], ["F", -1.35, 3.09, 0.0], ["F", -3.13, 1.33, 0.0], ["F", 1.39, -3.13, 0.0], ["F", 3.18, -1.36, 0.0], ["F", -1.42, -1.43, 3.04], ["F", 1.46, 1.4, -3.04], ["F", -1.4, -1.44, -3.05], ["Mg", -2.35, 2.31, -1.57]]}}}, "notes": {"on all the methods": ["Charges from +2 to −2 were calculated, in a supercell of 78 atoms whose images lie 9.7 Å apart. There, at one mean-value k-point, away from Γ, VASP relaxed 22 defect structures with PBEsol, and then, with r²SCAN, the best at each charge that the defect held. A relaxation stops, often at its first step in the second functional, once it is predicted to gain under 4 meV more in the first or 8 meV in the second (16 after its first step), and that gain is counted. One that runs out of steps may have up to 50 meV left. The size correction (after Kumagai and Oba) uses a static permittivity of 4.6 to 5.4 by axis. Of the structures in PBEsol, 4 began from random distortions, at a charge of 0. Where PBEsol left other forms near the best there, the lowest few were relaxed in r²SCAN too. That stage found no clearly lower state that is counted.", "An electron that might trap itself beside it wasn't sought.", "Every value leaves out spin–orbit coupling, which in r²SCAN hardly changes the host's gap.", "The host was relaxed with its symmetry kept. On a coarser k-mesh that both codes took, VASP's gap with the supercell's PAW files differs from our DFT code's in HSE06 by −0.035 eV (−0.4%), and in DD-RSH-CAM by −0.087 eV (−0.6%). The conduction-band bottom is set by our DFT code's gap, so depths below it from VASP's cells would change by as much against VASP's own.", "DD-RSH-CAM's share of exact exchange comes from the electronic permittivity in r²SCAN, and wasn't made self-consistent. Fitted to the screening in the random-phase approximation on r²SCAN's bands, its inverse range is 1.53 Å⁻¹.", "The search can still miss a lower structure. In 91 settled defects of a random sample, twelve further random starting structures at each charge that they held lowered the least energy at some Fermi level by over 0.1 eV in 11, in r²SCAN's first supercell. The median of those falls was 0.4 eV (17% of the gap), and the largest 1.9 eV. Counting unstable charges too, 27 of 424 states fell by over 0.1 eV. This record's values include no such further random structures.", "To scale any error here, 0.1 eV is 1.1% of this crystal's gap in HSE06. The tests and other runs of ours that the methods' notes cite mostly used earlier builds of the programs."], "on r²SCAN": ["Aligned by the mean electrostatic potential, HSE06's valence-band top lies 1.13 eV below r²SCAN's, and its conduction-band bottom 0.29 eV above r²SCAN's, whose gap is 8.05 eV with the supercell's settings. Unless it is said below, a deep level stays put while those edges move, so its depth changes by that edge's shift.", "With r²SCAN, VASP also relaxed the states that are stable or nearly so in a larger supercell, of 192 atoms whose images lie 13.1 Å apart, and corrected them likewise. That changed their energies by +0.07 eV at +1 with the hole trapped and 0.00 eV at 0. The results include those changes, while the structures and the relaxation that follows a capture are the first cell's. Any other charge takes the change of the nearest one that was repeated without a trapped carrier. Counting from the valence-band top, the first cell alone gave (+1/0) at 1.58 eV. Not all of that is settled.", "At a charge of 0, it has 6 F at 2.27 to 2.34 Å, where Mg had 6 F at 1.99 Å. At a charge of +1 the defect has the localised hole. 88% of its orbital is on one F. The F's 2 bonds to Mg, of 1.94 Å, lengthen by between 0.16 and 0.26 Å, and its bond to Sr, of 2.34 Å, lengthens by 0.32 Å.", "The following capture's numbers are only for information, and aren't settled, since the energy of one of its two charges isn't. At a charge of +1 the defect can capture an electron from the conduction-band bottom, which frees 7.95 eV. The atoms then move, by 5.1 amu^½ Å in mass-weighted distance, and give 2.03 eV to phonons, so the emission peaks at 5.93 eV. Of that relaxation, 0.63 eV is the correction for the cell's size, mostly for the ions' polarisation beyond it. The motion and its forces are only those within the cell. By the forces that set off that motion, the phonons' mean energy is 47 meV, and so the Huang–Rhys factor is 43. That makes the band 0.73 eV wide at half its height in the cold, and 0.86 eV at 300 K. The two states' parabolas cross 4.3 eV up, which is the classical barrier to capture without light. Any error in HSE06's gap passes into these energies.", "A hole traps itself beside it by 1.51 eV, and in the perfect crystal by 1.42 eV, so the defect hardly binds it, and the energy and levels at a charge of +1 aren't counted.", "These numbers aren't settled, and are only for information. With the Fermi level at the valence-band top, the formation energy came out at 0.11 eV at a charge of +1. A localised carrier's energy is from an orbital of the distorted cell without it, and moves with its band edge from r²SCAN to HSE06. Counted from the valence-band top, the runs put the level (+1/0) at 1.51 eV.", "F₂ is taken as no richer than at 1000 K and 1 bar, and all else is at 0 K.", "The supercell's shape and volume were held, and the strain around this Sr reaches its images, so the formation energies may be too high or too low.", "HSE06 often makes so wide a gap too narrow, by a few tenths of an eV or, in the widest, by over 2 eV, so levels may lie further from one edge or both than is given, and one just inside the true gap may be missed. The edges' error also passes into the formation energies of charged states, and of those with a shallow or localised carrier.", "The chemical potentials rest on energies at 0 K in r²SCAN, by our DFT code, of the elements, the host and any competing phases, each relaxed within its symmetry and searched for lower magnetic states in small cells. Those phases were picked from lists of known and predicted crystals by earlier calculations and learned potentials' estimates, so one may have been missed. Unmeasured cells that seem to be only the host with a little of the guest weren't counted.", "The formation energy depends only on the difference between the two chemical potentials, and other pairs may give the same.", "Only the nearest neighbours are listed, so longer bonds may be left out."], "on HSE06": ["Our DFT code then relaxed the perfect cell and three of the defect's structures in HSE06, on the same lattice. The perfect cell's atoms hardly moved. The valence-band top and the gap of 9.47 eV are HSE06's by our DFT code for the crystal's own cell, whose atoms were relaxed likewise, but on a k-mesh and with its symmetry kept. That hardly changed the gap.", "At each structure's end our DFT code searched for a lower electronic state, with the net spin free. The atoms were held in that search, so it can miss a state that is lower only once they have moved. For the states that count it found none more than 0.03 eV lower.", "At a charge of +1 the defect was also relaxed from the structure and spin that it has in DD-RSH-CAM, which gave no clearly lower state that it holds tightly.", "With r²SCAN, VASP also relaxed the states that are stable or nearly so in a larger supercell, of 192 atoms whose images lie 13.1 Å apart, and corrected them likewise. That changed their energies by +0.07 eV at +1 and 0.00 eV at 0. HSE06 wasn't run in that cell, and its energies at those charges are given the same changes. Any other charge takes the change of the nearest one that was repeated without a trapped carrier. Where its own hole is spread and not trapped, that state takes the change of the one without it.", "Its levels in HSE06 aren't settled, since the study in r²SCAN, with self-interaction taken out, traps a hole on it, and the hybrid binds it less than that study does, and by under 0.6 eV if at all, starting from a structure from that study.", "Counting from the valence-band top, the study from r²SCAN's energies, in the same gap, has (+1/0) at 1.51 eV. That study's energy at a charge of +1 isn't plain r²SCAN's, whose self-interaction tends to spread a carrier. The trapped hole's energy is taken from its orbital, as calculated in the same structure without that carrier. Not all of that study's levels are settled.", "These further numbers aren't settled. By HSE06's own states, at +1 and 0, (+1/0) lies 0.02 eV above the valence-band top."], "on DD-RSH-CAM": ["Our DFT code then relaxed the perfect cell and two of the defect's structures in DD-RSH-CAM, on the same lattice. The perfect cell's atoms moved by up to 0.01 Å, which gained 0.03 eV, and the defect's structures were given the same moves beforehand. The valence-band top and the gap of 14.21 eV are DD-RSH-CAM's by our DFT code for the crystal's own cell, whose atoms were relaxed likewise, but on a k-mesh and with its symmetry kept. That widened the gap by 0.01 eV. DD-RSH-CAM's share of exact exchange falls from 100% at short range to 51% at long range, which is the inverse of the crystal's electronic permittivity, and is half way between at 0.3 Å.", "The study in r²SCAN has these doubts. A hole traps itself beside it by 1.51 eV, and in the perfect crystal by 1.42 eV, so the defect hardly binds it, and the energy and levels at a charge of +1 aren't counted. The hybrid started only from its structures, so a level beside a charge of +1 isn't settled here either.", "At each structure's end our DFT code searched for a lower electronic state, with the net spin free. The atoms were held in that search, so it can miss a state that is lower only once they have moved. For the states that count it found none more than 0.03 eV lower.", "With r²SCAN, VASP also relaxed the states that are stable or nearly so in a larger supercell, of 192 atoms whose images lie 13.1 Å apart, and corrected them likewise. That changed their energies by +0.07 eV at +1 and 0.00 eV at 0. DD-RSH-CAM wasn't run in that cell, and its energies at those charges are given the same changes. Any other charge takes the change of the nearest one that was repeated without a trapped carrier. Where its own hole is spread and not trapped, that state takes the change of the one without it.", "As the Fermi level rises through the gap, the defect's charge seems to go from +1 to 0. (+1/0) isn't settled, and came out 3.04 eV above the valence-band top and 11.18 eV below the conduction-band bottom. No negative state was found to be stable in the gap.", "Counting from the valence-band top, the study from r²SCAN's energies, in HSE06's gap of 9.5 eV, has (+1/0) at 1.51 eV. That puts (+1/0) 7.95 eV below HSE06's conduction-band bottom. That study's energy at a charge of +1 isn't plain r²SCAN's, whose self-interaction tends to spread a carrier. The trapped hole's energy is taken from its orbital, as calculated in the same structure without that carrier. Not all of that study's levels are settled.", "At a charge of 0, it has 6 F at 2.27 to 2.32 Å, where Mg had 6 F at 1.99 Å. At a charge of +1, with one unpaired electron and 95% of the atoms' spin on one F, it has 6 F at 2.20 to 2.63 Å, where Mg had 6 F at 1.99 Å, and lies 0.4 Å off the site.", "The defect's own relaxation in DD-RSH-CAM gained 0.08 eV at +1 and 0.02 eV at 0. With self-interaction taken out, the study in r²SCAN traps a hole 1.51 eV from the valence-band top, at a charge of +1. Methods can differ by half an eV or more on such a carrier, even on one structure.", "The following capture's numbers are only for information, and aren't settled, since its level isn't. At a charge of +1 the defect can capture an electron from the conduction-band bottom, which frees 11.18 eV. The atoms then move, by 5.1 amu^½ Å in mass-weighted distance, and give 2.33 eV to phonons, so the emission peaks at 8.85 eV. Of that relaxation, 0.64 eV is the correction for the cell's size, mostly for the ions' polarisation beyond it. The motion and its forces are only those within the cell. By the forces that set off that motion, the phonons' mean energy is 46 meV, and so the Huang–Rhys factor is 51. That makes the band 0.77 eV wide at half its height in the cold, and 0.91 eV at 300 K. The two states' parabolas cross 8.4 eV up, which is the classical barrier to capture without light. Any error in DD-RSH-CAM's gap passes into these energies.", "In our tests on seven alkali halides, DD-RSH-CAM's gap was within 0.45 eV of the measured one in five, and 0.8 and 1.3 eV too wide in the two fluorides. So this gap may be too wide, and levels may lie nearer one edge or both than is given.", "The search can miss holes that are trapped on separate anions, and the hybrid was given a further start for them only where its notes say so, on one choice of atoms. So a state with several holes may lie lower than any here, by some tenths of an eV or more, which would move or add levels on the valence band's side.", "Only the nearest neighbours are listed, so longer bonds may be left out."]}, "run_times": ["HSE06 single point, with a search for lower states, in our DFT code (78 atoms): 225 s on 8 vCPUs (AMD EPYC).", "HSE06 relaxation, with a search for lower states, in our DFT code, 4 runs (78 atoms): 119 to 3,302 s each on 8 vCPUs (AMD EPYC, Intel Xeon).", "HSE06 band edges of the host in our DFT code (6 atoms): 5 s on 16 vCPUs (AMD EPYC).", "HSE06 relaxation of the host's own cell in our DFT code (6 atoms): 10 s on 8 vCPUs (AMD EPYC).", "HSE06 band edges of the host in our DFT code (6 atoms): 11 s on 8 vCPUs (AMD EPYC).", "DD-RSH-CAM single point, with a search for lower states, in our DFT code, 2 runs (78 atoms): 253 to 546 s each on 8 vCPUs (AMD EPYC, Intel Xeon).", "DD-RSH-CAM relaxation, with a search for lower states, in our DFT code, 3 runs (78 atoms): 270 to 1,847 s each on 8 vCPUs (AMD EPYC).", "DD-RSH-CAM band edges of the host in our DFT code (6 atoms): 10 s on 16 vCPUs (AMD EPYC).", "DD-RSH-CAM relaxation of the host's own cell in our DFT code (6 atoms): 80 s on 8 vCPUs (Intel Xeon).", "DD-RSH-CAM band edges of the host in our DFT code (6 atoms): 14 s on 8 vCPUs (AMD EPYC).", "r²SCAN single point, with a search for lower states, in our DFT code, 3 runs (78 atoms): 30 to 84 s each on 8 vCPUs (AMD EPYC, Intel Xeon).", "r²SCAN single point of a reference in our DFT code, 2 runs (1 to 2 atoms): 4 to 6 s each on 8 vCPUs (AMD EPYC, Intel Xeon)."]}